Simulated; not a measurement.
{"formula": "SiN2", "space_group": "Pa-3", "property": "infrared spectrum", "method": {"name": "r²SCAN, from the harmonic vibrations at Γ and the Born charges", "program": "dft", "known_error": "In our tests of r²SCAN on 200 measured infrared and Raman lines of 41 crystals, half of the frequencies were within 1.6% and nine in ten within 7%, soft ones worst, but no intensity was compared with a measurement."}, "notes": ["By symmetry, the optical modes are Ag + Eg + 3Tg, seen in Raman spectra alone; 5Tu, seen in infrared spectra alone; and 2Au + 2Eu, seen in neither.", "The lines are at their harmonic, transverse frequencies. Stability away from Γ wasn't calculated. Only some are described one by one, mostly the strongest. Intensities are areas, averaged over directions and for a mole of the formula as it's written. A relative one has the largest as 100, and is null where symmetry forbids the line. Only the main shares of the kinetic energy are given. A line with no motion named may still stretch bonds.", "The remaining notes are on the crystal's structure and ground state.", "The gap in r²SCAN is typically 20 to 30% too narrow, by our tests."], "structure": {"cell": {"a": 4.44}, "sites": [["Si", "4a", 0, 0, 0], ["N", "8c", 0.4043, 0.4043, 0.4043]], "relaxed_in": "r²SCAN", "starting_structure": "a calculated one from the Open Quantum Materials Database"}, "values": {"infrared_active_lines": 5, "strongest_line_cm-1": 634, "its_intensity_km_per_mol": 2328, "total_intensity_km_per_mol": 2852, "highest_polar_longitudinal_frequency_cm-1": 912, "lines": [{"frequency_cm-1": 419, "symmetry": "Tu", "relative_intensity": 0, "raman_active": false, "kinetic_energy": "Si 77%, N 23%"}, {"frequency_cm-1": 552, "symmetry": "Tu", "relative_intensity": 7, "raman_active": false, "kinetic_energy": "Si 90%"}, {"frequency_cm-1": 634, "symmetry": "Tu", "relative_intensity": 100, "raman_active": false, "kinetic_energy": "N 56%, Si 44%", "motion": "shifts N₂ groups"}, {"frequency_cm-1": 673, "symmetry": "Tu", "relative_intensity": 13, "raman_active": false, "kinetic_energy": "N 62%, Si 38%", "motion": "shifts N₂ groups"}, {"frequency_cm-1": 764, "symmetry": "Tu", "relative_intensity": 3, "raman_active": false, "kinetic_energy": "N 99%", "motion": "shifts N₂ groups"}, {"frequency_cm-1": 1020, "symmetry": "Tg", "relative_intensity": null, "raman_active": true, "kinetic_energy": "N 100%", "motion": "stretches N–N"}], "all_absorbing_lines_cm-1": [419, 552, 634, 673, 764], "their_relative_intensities": [0, 7, 100, 13, 3]}, "ground_state": {"method": "r²SCAN", "program": "dft", "energy_above_hull_meV_per_atom": 375, "magnetic_order": "none"}, "notes_on_the_results": {"notes": ["The Born charges, as means over directions and each element's atoms, are 3.68 for Si and −1.84 for N. A flat surface's strongest phonon polariton, at which the permittivity is −1, lies at 875 cm⁻¹."]}, "run_times": {"this_property": ["r²SCAN DFPT Γ-point phonons, permittivity and Born charges with their ground state (12 atoms, 5×5×5 k-mesh, 6×6×6 k-mesh for the field's response in a reduced basis): 21 s on 16 vCPUs (AMD EPYC)."]}}